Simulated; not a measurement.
{"material": "BaTiO₃/K₀.₅Ag₀.₅Ta₀.₂₅Nb₀.₇₅O₃ on BaTiO₃(001)", "family": "junctions of perovskite oxides", "design": {"substrate": "BaTiO3", "face": "001", "first": "BaTiO3", "second": "K0.5Ag0.5Ta0.25Nb0.75O3"}, "junction": "BaTiO₃/K₀.₅Ag₀.₅Ta₀.₂₅Nb₀.₇₅O₃ on BaTiO₃(001)", "structure": "perovskite", "substrate": "BaTiO₃", "face": "(001)", "method": {"program": "dft", "version": "0.2.0 for most permittivities and relaxations of superlattices", "settings": "PAW at 520 eV. Each layer is relaxed in r²SCAN as a strained bulk crystal. Its band edges are those of a dielectric-dependent hybrid, which is PBE0 with its share of exact exchange set once to the inverse of the layer's electronic permittivity in r²SCAN. r²SCAN adds the shifts from a finer k-mesh and from spin–orbit coupling. The potentials at the atoms of an r²SCAN superlattice line up the two layers, whose middles are held while the interfaces relax, and the barriers are the mean of its two interfaces'."}, "check_against_measurements": {"summary": "The barrier for holes was compared with five measured junctions (Schafranek et al., 2011; Treske et al., 2015; Baniecki et al., 2017; Kim et al., 2019; Hoffmann et al., 2026), which are too few for a verdict. Two of the five are photoemission values that their authors think 0.3 and 0.4 eV too small, and two more junctions were left out since laboratories disagree. Its mean error was 0.58 eV in a value, more than the measured values' mean size of 0.34 eV, and 0.43 eV in a change between two junctions, which beats predicting no change (0.73 eV) only through one of the five. Two barriers calculated as 1.1 eV were measured as 0.16 and 0.30 eV, and one calculated as −0.54 eV as 0.15 eV. HSE06, which hadn't been chosen beforehand, did better on the same five, with 0.37 eV in a value and 0.16 eV in a change. The barrier for electrons did worse than predicting no change, with a mean error of 1.2 eV on six junctions, whose values were derived from valence offsets and gaps, or from tunnelling fits that their authors call underestimates (Kim et al., 2017 and 2019; Cho et al., 2021). Alloys and the gaps are unchecked.", "properties": {"barrier for holes": {"bar": "missed, with too few cases, an error in a change of 0.43 eV, against a bar of 0.35 and 0.73 for predicting no change, and an error in a value of 0.58 eV, against a bar of 0.17", "least_change_taken_as_resolved": "0.75 eV"}}, "failed": {"barrier for electrons": "an error in a change of 0.83 eV, against a bar of 0.13 and 0.27 for predicting no change"}}, "warnings": "An alloy is one small ordered cell, the interfaces are undoped, and the atoms don't vibrate. Whether a layer could be grown, or would relax its strain, separate or take another structure, is untested. Each bulk layer keeps a centre of inversion, so a ferroelectric is calculated unpolarised. The superlattice's free planes can polarise. In five junctions with a titanate, barring their moves in the plane changed the r²SCAN line-up by up to 0.05 eV. Relaxed in the DFT code's r²SCAN, eleven alloys' lattice constants lay from 0.1% below to 0.8% above the interpolated ones, so an alloy's strains can be out by that much. Two B cations in equal amounts are in rock-salt order, whose gap may be far from a random alloy's. The layers share an AO plane at one interface and a BO₂ plane at the other, and the barriers are the mean of the two. Those planes leave no charge even where the cations' valences differ, so any electron gas is left out.", "definitions": "The barrier for electrons is the second layer's conduction edge less the first's, and that for holes is the first's valence edge less the second's. Of the four methods, the last is the result, and the only one that the check against measurements speaks of. The substrate only sets the lattice in the plane. Strain is positive under tension, against a lattice that in an alloy is interpolated linearly between calculated ones.", "barriers_from_the_first_layer_into_the_second_eV": {"r²SCAN": {"electrons": -0.285, "holes": -0.021}, "HSE06": {"electrons": -0.425, "holes": -0.033}, "dielectric-dependent hybrid": {"electrons": -0.362, "holes": -0.026}, "that hybrid with spin–orbit coupling": {"electrons": -0.361, "holes": -0.032}}, "calculated_alignment": "between straddling and staggered, as one barrier is under 0.1 eV", "layers": [{"material": "BaTiO₃", "is_an_ordered_model_of_an_alloy": false, "strains_along_the_cell_vectors_in_the_plane_percent": [0.0, 0.0], "principal_strains_in_the_plane_percent": [0.0, 0.0], "strain_along_the_growth_percent": -0.01, "mean_bonds_A": {"Ti–O": 1.997}, "mean_B_O_B_angles_degrees": {"in the plane": 180.0, "across the plane": 180.0}, "electronic_permittivity_r2scan": 6.04, "share_of_exact_exchange": 0.165, "orbitals_of_the_edges_r2scan": {"valence": {"O 2p": 1.0}, "conduction": {"Ti 3d": 1.0}}, "gap_eV": {"r²SCAN": 2.173, "HSE06": 3.222, "dielectric-dependent hybrid": 3.203, "that hybrid with spin–orbit coupling": 3.187}, "structure_before_relaxing_A": {"symbols": ["O", "O", "O", "O", "O", "O", "O", "O", "O", "O", "O", "O", "Ti", "Ti", "Ti", "Ti", "Ba", "Ba", "Ba", "Ba"], "cell": [[5.649, 0.0, 0.0], [0.0, 5.649, 0.0], [0.0, 0.0, 7.988]], "positions": [[1.271025, 1.553475, -0.199722], [4.095525, 1.271025, 0.199722], [1.553475, 4.377975, -0.199722], [4.377975, 4.095525, 0.199722], [0.282418, 0.0, 1.997], [2.542082, 2.8245, 1.997], [1.271025, 1.553475, 4.193722], [4.095525, 1.271025, 3.794278], [1.553475, 4.377975, 4.193722], [4.377975, 4.095525, 3.794278], [-0.282418, 0.0, 5.991], [3.106918, 2.8245, 5.991], [0.0, 0.0, 0.0], [2.8245, 2.8245, 0.0], [0.0, 0.0, 3.994], [2.8245, 2.8245, 3.994], [2.8245, 0.0, 1.997], [0.0, 2.8245, 1.997], [2.8245, 0.0, 5.991], [0.0, 2.8245, 5.991]]}, "structure_after_relaxing_A": {"symbols": ["O", "O", "O", "O", "O", "O", "O", "O", "O", "O", "O", "O", "Ti", "Ti", "Ti", "Ti", "Ba", "Ba", "Ba", "Ba"], "cell": [[5.649, 0.0, 0.0], [0.0, 5.649, 0.0], [0.0, 0.0, 7.987592]], "positions": [[1.412402, 1.412211, 7.987475], [4.236902, 1.412289, 0.000116], [1.412098, 4.236711, 7.987475], [4.236598, 4.236789, 0.000116], [0.000198, -4.3e-05, 1.996898], [2.824302, 2.824457, 1.996898], [1.412402, 1.412211, 3.993912], [4.236902, 1.412289, 3.99368], [1.412098, 4.236711, 3.993912], [4.236598, 4.236789, 3.99368], [5.648802, 4.3e-05, 5.990694], [2.824698, 2.824543, 5.990694], [0.0, 0.0, -0.0], [2.8245, 2.8245, -0.0], [-0.0, 0.0, 3.993796], [2.8245, 2.8245, 3.993796], [2.824537, -9e-06, 1.996898], [-3.7e-05, 2.824491, 1.996898], [2.824463, 9e-06, 5.990694], [3.7e-05, 2.824509, 5.990694]]}}, {"material": "K₀.₅Ag₀.₅Ta₀.₂₅Nb₀.₇₅O₃", "is_an_ordered_model_of_an_alloy": true, "strains_along_the_cell_vectors_in_the_plane_percent": [0.84, 0.84], "principal_strains_in_the_plane_percent": [0.84, 0.84], "strain_along_the_growth_percent": 0.22, "mean_bonds_A": {"Ta–O": 1.992, "Nb–O": 1.994}, "mean_B_O_B_angles_degrees": {"in the plane": 179.9, "across the plane": 179.8}, "electronic_permittivity_r2scan": 5.99, "share_of_exact_exchange": 0.167, "orbitals_of_the_edges_r2scan": {"valence": {"O 2p": 0.839, "Ag 4d": 0.159}, "conduction": {"Nb 4d": 0.988, "Ag 4d": 0.012}}, "gap_eV": {"r²SCAN": 1.867, "HSE06": 2.763, "dielectric-dependent hybrid": 2.816, "that hybrid with spin–orbit coupling": 2.794}, "structure_before_relaxing_A": {"symbols": ["O", "O", "O", "O", "O", "O", "O", "O", "O", "O", "O", "O", "Ta", "Nb", "Nb", "Nb", "K", "Ag", "K", "Ag"], "cell": [[5.649, 0.0, 0.0], [0.0, 5.649, 0.0], [0.0, 0.0, 7.882387]], "positions": [[1.271025, 1.553475, -0.19707], [4.095525, 1.271025, 0.19707], [1.553475, 4.377975, -0.19707], [4.377975, 4.095525, 0.19707], [0.282435, 0.0, 1.970597], [2.542065, 2.8245, 1.970597], [1.271025, 1.553475, 4.138264], [4.095525, 1.271025, 3.744123], [1.553475, 4.377975, 4.138264], [4.377975, 4.095525, 3.744123], [-0.282435, 0.0, 5.91179], [3.106935, 2.8245, 5.91179], [0.0, 0.0, 0.0], [2.8245, 2.8245, 0.0], [0.0, 0.0, 3.941194], [2.8245, 2.8245, 3.941194], [2.8245, 0.0, 1.970597], [0.0, 2.8245, 1.970597], [2.8245, 0.0, 5.91179], [0.0, 2.8245, 5.91179]]}, "structure_after_relaxing_A": {"symbols": ["O", "O", "O", "O", "O", "O", "O", "O", "O", "O", "O", "O", "Ta", "Nb", "Nb", "Nb", "K", "Ag", "K", "Ag"], "cell": [[5.649, 0.0, 0.0], [0.0, 5.649, 0.0], [4.8e-05, -2.7e-05, 7.939264]], "positions": [[1.410804, 1.411164, 7.937087], [4.237934, 1.410884, 0.001278], [1.411114, 4.238089, 7.937986], [4.238243, 4.237809, 0.002177], [0.002128, 0.000754, 1.984151], [2.821553, 2.823956, 1.984451], [1.411634, 1.412941, 3.971825], [4.237194, 1.412723, 3.968348], [1.411854, 4.23625, 3.970916], [4.237413, 4.236031, 3.967439], [5.64692, -0.000782, 5.955113], [2.827495, 2.825016, 5.954813], [0.0, 0.0, 0.0], [2.8245, 2.8245, 0.0], [2.4e-05, -1.4e-05, 3.969632], [2.824524, 2.824486, 3.969632], [2.824495, 1.4e-05, 1.988175], [-0.000128, 2.824529, 1.989556], [2.824553, -4.1e-05, 5.951089], [0.000175, 2.824444, 5.949709]]}}], "superlattice": {"thicknesses_A": {"BaTiO₃": 22.0, "K₀.₅Ag₀.₅Ta₀.₂₅Nb₀.₇₅O₃": 25.8}, "atoms_held": [1, 3, 6, 8, 11, 14, 17, 20, 23, 26, 29, 31, 34, 36, 39, 42, 45, 48, 51, 53, 56, 59, 63, 66, 70, 73, 76, 79, 82, 85, 89, 92, 95, 98, 102, 105, 108, 111, 115, 118], "structure_before_relaxing_A": {"symbols": ["O", "O", "O", "O", "O", "O", "O", "O", "O", "O", "O", "O", "O", "O", "O", "O", "O", "O", "O", "O", "O", "O", "O", "O", "O", "O", "O", "O", "O", "O", "O", "O", "O", "Ti", "Ti", "Ti", "Ti", "Ti", "Ti", "Ti", "Ti", "Ti", "Ti", "Ti", "Ba", "Ba", "Ba", "Ba", "Ba", "Ba", "Ba", "Ba", "Ba", "Ba", "Ba", "O", "O", "O", "O", "O", "O", "O", "O", "O", "O", "O", "O", "O", "O", "O", "O", "O", "O", "O", "O", "O", "O", "O", "O", "O", "O", "O", "O", "O", "O", "O", "O", "O", "O", "O", "O", "O", "O", "O", "Ta", "Ta", "Ta", "Nb", "Nb", "Nb", "Nb", "Nb", "Nb", "Nb", "Nb", "Nb", "Nb", "K", "K", "K", "Ag", "Ag", "Ag", "K", "K", "K", "K", "Ag", "Ag", "Ag"], "cell": [[5.649, 0.0, 0.0], [0.0, 5.649, 0.0], [0.000156, -8.8e-05, 47.768486]], "positions": [[1.412558, 1.412123, 47.768369], [1.412402, 1.412211, 7.987475], [1.412402, 1.412211, 15.975067], [4.236902, 1.412289, 7.987708], [4.236902, 1.412289, 15.9753], [1.412254, 4.236623, 47.768369], [1.412098, 4.236711, 7.987475], [1.412098, 4.236711, 15.975067], [4.236598, 4.236789, 7.987708], [4.236598, 4.236789, 15.9753], [0.000198, 5.648957, 1.996898], [0.000198, 5.648957, 9.98449], [0.000198, 5.648957, 17.972082], [2.824302, 2.824457, 1.996898], [2.824302, 2.824457, 9.98449], [2.824302, 2.824457, 17.972082], [1.412402, 1.412211, 3.993912], [1.412402, 1.412211, 11.981504], [1.412402, 1.412211, 19.969096], [4.236902, 1.412289, 3.99368], [4.236902, 1.412289, 11.981272], [4.236902, 1.412289, 19.968864], [1.412098, 4.236711, 3.993912], [1.412098, 4.236711, 11.981504], [1.412098, 4.236711, 19.969096], [4.236598, 4.236789, 3.99368], [4.236598, 4.236789, 11.981272], [4.236598, 4.236789, 19.968864], [5.648802, 4.3e-05, 5.990694], [5.648802, 4.3e-05, 13.978286], [2.824698, 2.824543, 5.990694], [2.824698, 2.824543, 13.978286], [2.824698, 2.824543, 21.965878], [-0.0, -0.0, 0.0], [5.649, -0.0, 7.987592], [5.649, -0.0, 15.975184], [2.8245, 2.8245, 7.987592], [2.8245, 2.8245, 15.975184], [5.649, -0.0, 3.993796], [5.649, -0.0, 11.981388], [5.649, -0.0, 19.96898], [2.8245, 2.8245, 3.993796], [2.8245, 2.8245, 11.981388], [2.8245, 2.8245, 19.96898], [2.824537, 5.648991, 1.996898], [2.824537, -9e-06, 9.98449], [2.824537, -9e-06, 17.972082], [5.648963, 2.824491, 1.996898], [5.648963, 2.824491, 9.98449], [5.648963, 2.824491, 17.972082], [2.824463, 9e-06, 5.990694], [2.824463, 9e-06, 13.978286], [3.7e-05, 2.824509, 5.990694], [5.649037, 2.824509, 13.978286], [5.649037, 2.824509, 21.965878], [1.410768, 1.411184, 23.948517], [1.410816, 1.411157, 31.887781], [1.410864, 1.41113, 39.827045], [4.237946, 1.410877, 23.951972], [4.237994, 1.41085, 31.891236], [4.238042, 1.410823, 39.8305], [4.237934, 1.410884, 0.001278], [1.411078, 4.238109, 23.949416], [1.411126, 4.238082, 31.88868], [1.411174, 4.238055, 39.827944], [4.238255, 4.237802, 23.952871], [4.238303, 4.237775, 31.892135], [4.238351, 4.237748, 39.831399], [4.238243, 4.237809, 0.002177], [0.00214, 0.000747, 25.934845], [0.002188, 0.00072, 33.874109], [0.002236, 0.000693, 41.813373], [2.821565, 2.823949, 25.935145], [2.821613, 2.823922, 33.874409], [2.821661, 2.823895, 41.813673], [1.411646, 1.412934, 27.922519], [1.411694, 1.412907, 35.861783], [1.411742, 1.41288, 43.801047], [4.237206, 1.412716, 27.919042], [4.237254, 1.412689, 35.858306], [4.237302, 1.412662, 43.79757], [1.411866, 4.236243, 27.92161], [1.411914, 4.236216, 35.860874], [1.411962, 4.236189, 43.800138], [4.237425, 4.236024, 27.918133], [4.237473, 4.235997, 35.857397], [4.237521, 4.23597, 43.796661], [5.646884, 5.648238, 21.966543], [5.646932, 5.648211, 29.905807], [5.64698, 5.648184, 37.845071], [5.647028, 5.648157, 45.784335], [2.827507, 2.825009, 29.905507], [2.827555, 2.824982, 37.844771], [2.827603, 2.824955, 45.784035], [5.649012, -7e-06, 23.950694], [5.64906, -3.4e-05, 31.889958], [5.649108, -6.1e-05, 39.829222], [2.824512, 2.824493, 23.950694], [2.82456, 2.824466, 31.889958], [2.824608, 2.824439, 39.829222], [2.8245, 2.8245, -0.0], [5.649036, -2.1e-05, 27.920326], [5.649084, -4.8e-05, 35.85959], [5.649132, -7.5e-05, 43.798854], [2.824536, 2.824479, 27.920326], [2.824584, 2.824452, 35.85959], [2.824632, 2.824425, 43.798854], [2.824507, 7e-06, 25.938869], [2.824555, -2e-05, 33.878133], [2.824603, -4.7e-05, 41.817397], [5.648884, 2.824522, 25.94025], [5.648932, 2.824495, 33.879514], [5.64898, 2.824468, 41.818778], [2.824517, -2.1e-05, 21.962519], [2.824565, -4.8e-05, 29.901783], [2.824613, 5.648925, 37.841047], [2.824661, 5.648898, 45.780311], [0.000187, 2.824437, 29.900403], [0.000235, 2.82441, 37.839667], [0.000283, 2.824383, 45.778931]]}, "structure_after_relaxing_A": {"symbols": ["O", "O", "O", "O", "O", "O", "O", "O", "O", "O", "O", "O", "O", "O", "O", "O", "O", "O", "O", "O", "O", "O", "O", "O", "O", "O", "O", "O", "O", "O", "O", "O", "O", "Ti", "Ti", "Ti", "Ti", "Ti", "Ti", "Ti", "Ti", "Ti", "Ti", "Ti", "Ba", "Ba", "Ba", "Ba", "Ba", "Ba", "Ba", "Ba", "Ba", "Ba", "Ba", "O", "O", "O", "O", "O", "O", "O", "O", "O", "O", "O", "O", "O", "O", "O", "O", "O", "O", "O", "O", "O", "O", "O", "O", "O", "O", "O", "O", "O", "O", "O", "O", "O", "O", "O", "O", "O", "O", "O", "Ta", "Ta", "Ta", "Nb", "Nb", "Nb", "Nb", "Nb", "Nb", "Nb", "Nb", "Nb", "Nb", "K", "K", "K", "Ag", "Ag", "Ag", "K", "K", "K", "K", "Ag", "Ag", "Ag"], "cell": [[5.649, 0.0, 0.0], [0.0, 5.649, 0.0], [0.000156, -8.8e-05, 47.768486]], "positions": [[1.411067, 1.450465, 47.768727], [1.412402, 1.412211, 7.987475], [1.471955, 1.431424, 15.976231], [4.236902, 1.412289, 7.987708], [4.293033, 1.394037, 15.975756], [1.400387, 4.276744, 47.78282], [1.412098, 4.236711, 7.987475], [1.472028, 4.217378, 15.976325], [4.236598, 4.236789, 7.987708], [4.293141, 4.254631, 15.975798], [0.002527, 5.637827, 2.017264], [0.000198, 5.648957, 9.98449], [0.000373, 5.648951, 17.971752], [2.821882, 2.823042, 1.982798], [2.824302, 2.824457, 9.98449], [2.82445, 2.824352, 17.978828], [1.395761, 1.359369, 3.995733], [1.412402, 1.412211, 11.981504], [1.344759, 1.395856, 19.961363], [4.25178, 1.358672, 3.994284], [4.236902, 1.412289, 11.981272], [4.189558, 1.449624, 19.964237], [1.434501, 4.175554, 3.998258], [1.412098, 4.236711, 11.981504], [1.34484, 4.252714, 19.961341], [4.211827, 4.176333, 3.996436], [4.236598, 4.236789, 11.981272], [4.189473, 4.198973, 19.964294], [5.648288, -0.015416, 6.008544], [5.648802, 4.3e-05, 13.978286], [2.824466, 2.80913, 5.991885], [2.824698, 2.824543, 13.978286], [2.806937, 2.824434, 22.011479], [-0.014774, -0.125762, -0.082822], [5.649, 0.0, 7.987592], [5.550928, 0.000126, 15.979483], [2.8245, 2.8245, 7.987592], [2.728014, 2.824576, 15.96622], [5.647437, 0.098775, 3.96366], [5.649, 0.0, 11.981388], [5.774125, -0.000145, 19.963173], [2.822143, 2.92061, 4.022241], [2.8245, 2.8245, 11.981388], [2.950576, 2.824381, 19.936388], [2.820928, 5.64448, 2.006184], [2.824537, -9e-06, 9.98449], [2.834653, -0.000106, 17.997225], [5.644287, 2.821052, 1.999892], [5.648963, 2.824491, 9.98449], [5.657699, 2.824444, 17.965592], [2.82411, 0.015942, 6.003844], [2.824463, 9e-06, 13.978286], [-0.000693, 2.838413, 6.003095], [5.649037, 2.824509, 13.978286], [5.690057, 2.824325, 21.894292], [1.377572, 1.421476, 23.96508], [1.410816, 1.411157, 31.887781], [1.390793, 1.420887, 39.825681], [4.225958, 1.417917, 23.972286], [4.237994, 1.41085, 31.891236], [4.214387, 1.406974, 39.822324], [4.230664, 1.441694, 0.015557], [1.37814, 4.227992, 23.964931], [1.411126, 4.238082, 31.88868], [1.388027, 4.229615, 39.8305], [4.226121, 4.230827, 23.972185], [4.238303, 4.237775, 31.892135], [4.212217, 4.248351, 39.825663], [4.252298, 4.281983, 0.022096], [-0.014982, 7e-05, 25.952255], [0.002188, 0.00072, 33.874109], [-0.003859, 0.010681, 41.808535], [2.759972, 2.824106, 25.960061], [2.821613, 2.823922, 33.874409], [2.84117, 2.825619, 41.80848], [1.390547, 1.41018, 27.94032], [1.411694, 1.412907, 35.861783], [1.427464, 1.417483, 43.798708], [4.218125, 1.408668, 27.930188], [4.237254, 1.412689, 35.858306], [4.249361, 1.413413, 43.794092], [1.387038, 4.234201, 27.939995], [1.411914, 4.236216, 35.860874], [1.437624, 4.252734, 43.788775], [4.214674, 4.242337, 27.92958], [4.237473, 4.235997, 35.857397], [4.265522, 4.230231, 43.78734], [5.622684, 5.648847, 21.996877], [5.636237, 5.648496, 29.916063], [5.64698, 5.648184, 37.845071], [5.646086, 5.666597, 45.787705], [2.793506, 2.824576, 29.910671], [2.827555, 2.824982, 37.844771], [2.867654, 2.846549, 45.758918], [5.719165, -0.000188, 23.96951], [5.64906, -3.4e-05, 31.889958], [5.733677, 0.002812, 39.841143], [2.904306, 2.824442, 23.956337], [2.82456, 2.824466, 31.889958], [2.920857, 2.826894, 39.809495], [2.810818, 2.737856, -0.074627], [5.789536, -0.000165, 27.933144], [5.649084, -4.8e-05, 35.85959], [5.505751, -0.001924, 43.820925], [2.981887, 2.824561, 27.925692], [2.824584, 2.824452, 35.85959], [2.669507, 2.82648, 43.75623], [2.873671, -0.00016, 25.951701], [2.824555, -2e-05, 33.878133], [2.810923, 0.003112, 41.807769], [5.777001, 2.823941, 26.008094], [5.648932, 2.824495, 33.879514], [5.618591, 2.825055, 41.804139], [2.861019, -0.000104, 21.897969], [2.858029, -0.000331, 29.917294], [2.824613, 5.648925, 37.841047], [2.780471, 5.627832, 45.782752], [0.081224, 2.82434, 29.941078], [0.000235, 2.82441, 37.839667], [-0.081921, 2.763284, 45.817381]]}}, "run_times": ["r²SCAN relaxation of a strained layer in the DFT code, 4 runs (20 atoms): 22 to 72 s each on 16 vCPUs (AMD EPYC, Intel Xeon).", "r²SCAN bands and permittivity of a strained layer in the DFT code, 2 runs (20 atoms): 106 to 158 s each on 16 vCPUs (Intel Xeon).", "r²SCAN, HSE06, dielectric-dependent hybrid and spin–orbit levels of a strained layer in the DFT code, 2 runs (20 atoms): 122 to 250 s each on 16 vCPUs (AMD EPYC, Intel Xeon).", "r²SCAN relaxation of the superlattice (120 atoms): 497 s on 16 vCPUs (Intel Xeon)."]}